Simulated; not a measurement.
{"formula": "Ag5Si2S7", "space_group": "Cc", "property": "electric field gradients and quadrupole couplings", "method": {"name": "r²SCAN", "program": "dft", "known_error": "In our tests on 74 crystals, 83 quadrupole couplings of various elements lay typically 10% from the measured ones, and within 25% four times in five, though small ones can be far off."}, "notes": ["The gradients are for atoms at rest. Vzz is the tensor's principal value of largest size. A coupling is the size of eQVzz/h, for the isotope's tabulated quadrupole moment Q (Stone, IAEA, INDC(NDS)-0833, 2021). A site's number counts its element's sites in the structure's order."], "caution": "Some of these results are doubtful; see the notes after them.", "structure": {"cell": {"a": 17.127, "b": 6.674, "c": 10.499, "beta": 91.34}, "sites": [["Ag", "4a", 0, 0.0963, 0], ["Ag", "4a", 0.0598, 0.3024, 0.3559], ["Ag", "4a", 0.2178, 0.3186, 0.0548], ["Ag", "4a", 0.2817, 0.1905, 0.4388], ["Ag", "4a", 0.4302, 0.1672, 0.165], ["Si", "4a", 0.1371, 0.1766, 0.7058], ["Si", "4a", 0.3463, 0.3284, 0.767], ["S", "4a", 0.0472, 0.3143, 0.8088], ["S", "4a", 0.1087, 0.1256, 0.1632], ["S", "4a", 0.1603, 0.3285, 0.5356], ["S", "4a", 0.242, 0.1666, 0.8359], ["S", "4a", 0.3147, 0.369, 0.2363], ["S", "4a", 0.389, 0.1864, 0.6027], ["S", "4a", 0.4248, 0.2936, 0.923]], "relaxed_in": "r²SCAN", "starting_structure": "a guess, made by putting other elements into another crystal's structure, and relaxing or resizing it with learned potentials"}, "values": {"sites": {"Ag1": {"Vzz_1e21_V_per_m2": -5.98, "asymmetry": 0.41}, "Ag2": {"Vzz_1e21_V_per_m2": 4.55, "asymmetry": 0.6}, "Ag3": {"Vzz_1e21_V_per_m2": -3.23, "asymmetry": 0.12}, "Ag4": {"Vzz_1e21_V_per_m2": 5.64, "asymmetry": 0.42}, "Ag5": {"Vzz_1e21_V_per_m2": 8.5, "asymmetry": 0.32}, "Si1": {"Vzz_1e21_V_per_m2": 2.81, "asymmetry": 0.2}, "Si2": {"Vzz_1e21_V_per_m2": 2.82, "asymmetry": 0.15}, "S1": {"Vzz_1e21_V_per_m2": 8.09, "asymmetry": 0.42, "Vzz_axis": "towards a neighbouring Si", "isotope": "33S", "quadrupole_coupling_size_MHz": 13.6, "highest_NQR_line_MHz": 6.98}, "S2": {"Vzz_1e21_V_per_m2": 7.16, "asymmetry": 0.46, "Vzz_axis": "towards a neighbouring Si", "isotope": "33S", "quadrupole_coupling_size_MHz": 12.0, "highest_NQR_line_MHz": 6.22}, "S3": {"Vzz_1e21_V_per_m2": 8.74, "asymmetry": 0.18, "Vzz_axis": "towards a neighbouring Si", "isotope": "33S", "quadrupole_coupling_size_MHz": 14.7, "highest_NQR_line_MHz": 7.37}, "S4": {"Vzz_1e21_V_per_m2": -9.82, "asymmetry": 0.83, "Vzz_axis": "at 86° to its shortest bond (to Si)", "isotope": "33S", "quadrupole_coupling_size_MHz": 16.5, "highest_NQR_line_MHz": 9.13}, "S5": {"Vzz_1e21_V_per_m2": 8.36, "asymmetry": 0.18, "Vzz_axis": "towards a neighbouring Si", "isotope": "33S", "quadrupole_coupling_size_MHz": 14.0, "highest_NQR_line_MHz": 7.06}, "S6": {"Vzz_1e21_V_per_m2": 7.77, "asymmetry": 0.22, "Vzz_axis": "towards a neighbouring Si", "isotope": "33S", "quadrupole_coupling_size_MHz": 13.0, "highest_NQR_line_MHz": 6.57}, "S7": {"Vzz_1e21_V_per_m2": 10.6, "asymmetry": 0.3, "Vzz_axis": "towards a neighbouring Si", "isotope": "33S", "quadrupole_coupling_size_MHz": 17.8, "highest_NQR_line_MHz": 9.06}}}, "ground_state": {"method": "r²SCAN", "program": "dft", "energy_above_hull_meV_per_atom": 20, "magnetic_order": "none"}, "notes_on_the_results": {"notes": ["By Löwdin's projections, S3's p orbital along the axis of Vzz holds 1.39 electrons, and the two across it 1.71 each on average; S4's p orbital along the axis of Vzz holds 1.76 electrons, and the two across it 1.45 each on average; S7's p orbital along the axis of Vzz holds 1.38 electrons, and the two across it 1.73 each on average. These counts move charge from anions to cations, so they compare only between sites with like neighbours, and to about 0.03 electron. In our tests such counts followed large changes of a gradient, but not always those of about 10%.", "At Ag1, Ag2, Ag3, Ag4, Ag5, Si1 and Si2, a coarser mesh of k-points may change the gradient by up to a quarter, or by 0.04 × 10²¹ V/m² where it is small.", "Where the asymmetry is near 1, Vzz's sign and axis say little.", "The remaining notes are on the crystal's structure and ground state.", "The ground state's Fermi level lies about 0.2 eV below a gap of about 2.0 eV, with 2 holes between them for every 28 atoms."]}, "run_times": {"this_property": ["r²SCAN single point with electric field gradients, 2 runs (28 atoms): 39 s (96 k-points) and 78 s (162 k-points) on 16 vCPUs (AMD EPYC).", "r²SCAN single point (28 atoms, 162 k-points): 87 s on 16 vCPUs (AMD EPYC).", "Together these used 54 vCPU-minutes."]}}